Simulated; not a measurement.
{"formula": "InGaSb2", "space_group": "P-4m2", "property": "orbital make-up of the electronic states", "method": {"name": "r²SCAN+rVV10, with Löwdin's projections of the states", "program": "our DFT code", "known_error": "In our tests on 61 crystals, our DFT code and VASP agreed within 0.05 eV on a centre and 1 point on a share nine times in ten, but another choice of orbitals often changes a share by 10 to 60% of itself, and typically moves a centre by 0.1 eV, or by 0.3 for an early metal's d and 0.7 for a metal's p."}, "notes": ["Our DFT code projects the states on free atoms' orbitals, made orthogonal by Löwdin's method, and our own script averages over energy, so counts and shares are approximate.", "A shell's centre is the mean energy of the middle 80% of its filled states, over all its element's atoms, and its marks are the means around their 10% and 90% points. Its count includes its share of the bonds, so a formally empty shell has one too.", "Energies are from the valence-band top, and states are counted down to −17 eV. A shell may have gaps between its marks, so its centre is a mean and needn't be a level. Weight in a distant band can pull a mark far out, and the centre too.", "The shares of the highest filled and the lowest empty state are means over any states that are degenerate with them. Those within 0.3 eV can differ, since a flatter band nearby can outweigh that state.", "The rest of the states lies in shells that aren't named, such as most elements' outer s, or in no orbital, as between the atoms.", "These states are calculated without spin–orbit coupling, which would split In 5p and Sb 5p, and could mix or swap the make-up of the band edges."], "caution": "Some of these results are doubtful; see the notes after them.", "values": {"filled_shells": {"In 5s": {"electrons_per_atom": 1.1, "centre_eV": -6.07, "lower_mark_eV": -10.2, "upper_mark_eV": -3.2}, "In 5p": {"electrons_per_atom": 1.9, "centre_eV": null, "lower_mark_eV": null, "upper_mark_eV": -1.1}, "Ga 4s": {"electrons_per_atom": 1.2, "centre_eV": -6.97, "lower_mark_eV": -10.6, "upper_mark_eV": -3.9}, "Ga 4p": {"electrons_per_atom": 2.0, "centre_eV": null, "lower_mark_eV": null, "upper_mark_eV": -1.5}, "Sb 5s": {"electrons_per_atom": 1.4, "centre_eV": -9.56, "lower_mark_eV": -10.9, "upper_mark_eV": -5.7}, "Sb 5p": {"electrons_per_atom": 3.4, "centre_eV": -2.82, "lower_mark_eV": -6.1, "upper_mark_eV": -1.0}}, "shares_within_0.3_eV_of_the_valence_band_top_percent": {"Sb 5p": 79, "In 5p": 12, "Ga 4p": 7, "the rest": 2}, "shares_within_0.3_eV_of_the_conduction_band_bottom_percent": {"Ga 4s": 37, "Sb 5s": 29, "Sb 5p": 16, "In 5s": 13, "Ga 4p": 1, "In 5p": 1, "the rest": 3}, "shares_of_the_highest_filled_state_percent": {"Sb 5p": 83, "In 5p": 9, "Ga 4p": 5, "the rest": 2}, "shares_of_the_lowest_empty_state_percent": {"Ga 4s": 41, "Sb 5s": 35, "In 5s": 17, "Sb 5p": 5, "the rest": 2}}, "structure": {"cell": {"a": 4.455, "c": 6.346}, "sites": [["In", "1a", 0, 0, 0], ["Ga", "1c", 0.5, 0.5, 0.5], ["Sb", "2g", 0, 0.5, 0.2674]], "relaxed_in": "r²SCAN+rVV10", "starting_structure": "a calculated one from the Materials Project"}, "ground_state": {"method": "r²SCAN+rVV10", "program": "our DFT code", "energy_above_hull_meV_per_atom": 17, "magnetic_order": "none"}, "notes_on_the_results": {"notes": ["Part of In 5p lies far down, among the s bands, which pull its lower mark down to −9.9 eV, and can pull its centre too, which comes out at −3.63 eV, so neither is given as a value.", "Part of Ga 4p lies far down, among the s bands, which pull its lower mark down to −9.8 eV, and can pull its centre too, which comes out at −3.89 eV, so neither is given as a value.", "At the conduction-band bottom the band is so light that few k-points lie near it, so the shares within 0.3 eV of it may be off by 10 points.", "The remaining notes are on the crystal's structure and ground state.", "Another structure of this formula, one from Alexandria in space group I-42d, lies 11 meV per atom below the crystal.", "In r²SCAN+rVV10, a gap as narrow as this crystal's is often half the real one, or less."]}, "run_times": {"this_property": ["Our DFT code, r²SCAN+rVV10 single point with density of states (4 atoms, 384 k-points, 1,521-point k-mesh for the density of states): 24 s on 4 vCPUs (AMD EPYC)."]}}